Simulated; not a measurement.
{"series": "On chlorinated monoclinic HfO₂(-111), with 9.2 Cl per nm², one Hf atom takes one H after another", "what_changes": "their number", "about": "These values are gathered from the members' own records, and the series may have further members that aren't given here. A pair of members is compared in the methods that have both. The methods disagree on it if two put it in opposite orders, each by more than any stated margin, and it's otherwise too close to tell if one is within that margin. Signs are counted likewise. A percentage is null where the mean size is within the margin. Agreement between methods doesn't show that they're right.", "quantities": [{"quantity": "the energy to take up the last ligand from its acid, in eV", "methods_and_checks": ["A model of a step in thermal atomic layer etching. Materials and reagents are varied systematically, so this pair needn't be a known or workable etch. Each value is the energy of its equation's right side less the left, so a large positive one is a very unfavourable step. What isn't in square brackets is a gas. Each gas is the one written molecule, though some would condense or form dimers, as those of Al and Ga do strongly. Plane-wave PAW DFT, with no zero-point terms. Learned potentials proposed the structures, r²SCAN+rVV10 converged them, and any other method is a single point on those. RPBE has no dispersion term, so can put a state that dispersion binds, as it does a large adsorbed molecule, far too high. This sort missed our check against the temperatures at which chlorosilanes and TiCl₄ begin to etch fluoride powders, which tests only an order. Over 17 cases, the energy of an atom's whole removal from one flat face in r²SCAN+rVV10 put 28 of 38 like pairs (74%) in the measured order, where the mark was 75% and chance gives 50%. Those cases rest on seven slabs, and no other ligand or sort of surface was tested. With two or more ligands on the atom, one search alone can miss a far lower form. "], "members": [{"member": "1", "note": "[surface] + H₂ → [Hf with 1 H] + HCl. It starts from a rebuilt surface, 0.76 eV below the prepared one in r²SCAN+rVV10, in which the Hf atom has already come out onto the surface, 3.2 Å from its site, and has 5 Cl and 1 O as neighbours. Some O and Cl have also changed sites. With 1 H, 1 H lies under the surface, and no way there was calculated. So that state's energy isn't that of binding on top. With 1 H, 2 of the surface's own O have changed site. That state's energy includes this, on which the methods can differ much. With 1 H, the Hf atom has sunk back towards the slab, which undoes part of the rebuilding. Its own record lists a doubt.", "r²SCAN+rVV10": 0.95, "HSE06-D3(BJ)": 0.77, "rev-vdW-DF2": 1.13, "RPBE": 1.84, "ωB97M-V": 0.87}, {"member": "2", "note": "[Hf with 1 H] + H₂ → [Hf with 2 H] + HCl. It starts from a rebuilt surface, 0.76 eV below the prepared one in r²SCAN+rVV10, in which the Hf atom has already come out onto the surface, 3.2 Å from its site, and has 5 Cl and 1 O as neighbours. Some O and Cl have also changed sites. With 1 H, 1 H lies under the surface, and no way there was calculated. So that state's energy isn't that of binding on top. With 1 H, 2 of the surface's own O have changed site. That state's energy includes this, on which the methods can differ much. With 1 H, the Hf atom has sunk back towards the slab, which undoes part of the rebuilding. With 2 H, a form with a ligand on a neighbouring atom may lie lower. With 2 H, 1 H lies under the surface, and no way there was calculated. So that state's energy isn't that of binding on top. With 2 H, 1 of the surface's own O has changed site. That state's energy includes this, on which the methods can differ much. With 2 H, the Hf atom has sunk back towards the slab, which undoes part of the rebuilding. Its own record lists a doubt.", "r²SCAN+rVV10": 1.31, "HSE06-D3(BJ)": 1.25, "rev-vdW-DF2": 1.15, "ωB97M-V": 1.27}, {"member": "3", "note": "[Hf with 2 H] + H₂ → [Hf with 3 H] + HCl. It starts from a rebuilt surface, 0.76 eV below the prepared one in r²SCAN+rVV10, in which the Hf atom has already come out onto the surface, 3.2 Å from its site, and has 5 Cl and 1 O as neighbours. Some O and Cl have also changed sites. With 2 H, a form with a ligand on a neighbouring atom may lie lower. With 2 H, 1 H lies under the surface, and no way there was calculated. So that state's energy isn't that of binding on top. With 2 H, 1 of the surface's own O has changed site. That state's energy includes this, on which the methods can differ much. With 2 H, the Hf atom has sunk back towards the slab, which undoes part of the rebuilding. With 3 H, a form with a ligand on a neighbouring atom may lie lower. With 3 H, 3 H lie under the surface, and no way there was calculated. So that state's energy isn't that of binding on top. With 3 H, 1 of the surface's own O has changed site. That state's energy includes this, on which the methods can differ much. With 3 H, the Hf atom has sunk back towards the slab, which undoes part of the rebuilding. Its own record lists a doubt.", "r²SCAN+rVV10": 0.85, "HSE06-D3(BJ)": 0.79, "rev-vdW-DF2": 0.73, "RPBE": 0.03, "ωB97M-V": 0.78}, {"member": "4", "note": "[Hf with 3 H] + H₂ → [Hf with 4 H] + HCl. It starts from a rebuilt surface, 0.76 eV below the prepared one in r²SCAN+rVV10, in which the Hf atom has already come out onto the surface, 3.2 Å from its site, and has 5 Cl and 1 O as neighbours. Some O and Cl have also changed sites. With 3 H, a form with a ligand on a neighbouring atom may lie lower. With 3 H, 3 H lie under the surface, and no way there was calculated. So that state's energy isn't that of binding on top. With 3 H, 1 of the surface's own O has changed site. That state's energy includes this, on which the methods can differ much. With 3 H, the Hf atom has sunk back towards the slab, which undoes part of the rebuilding. With 4 H, a form with a ligand on a neighbouring atom may lie lower. With 4 H, 1 of the surface's own O has changed site. That state's energy includes this, on which the methods can differ much. With 4 H, the Hf atom has sunk back towards the slab, which undoes part of the rebuilding. Its own record lists a doubt.", "r²SCAN+rVV10": 1.9, "HSE06-D3(BJ)": 1.81, "rev-vdW-DF2": 1.75, "RPBE": 1.3, "ωB97M-V": 1.81}]}, {"quantity": "the energy for the atom to leave with its ligands, in eV", "methods_and_checks": ["A model of a step in thermal atomic layer etching. Materials and reagents are varied systematically, so this pair needn't be a known or workable etch. Each value is the energy of its equation's right side less the left, so a large positive one is a very unfavourable step. What isn't in square brackets is a gas. Each gas is the one written molecule, though some would condense or form dimers, as those of Al and Ga do strongly. Plane-wave PAW DFT, with no zero-point terms. Learned potentials proposed the structures, r²SCAN+rVV10 converged them, and any other method is a single point on those. RPBE has no dispersion term, so can put a state that dispersion binds, as it does a large adsorbed molecule, far too high. This sort missed our check against the temperatures at which chlorosilanes and TiCl₄ begin to etch fluoride powders, which tests only an order. Over 17 cases, the energy of an atom's whole removal from one flat face in r²SCAN+rVV10 put 28 of 38 like pairs (74%) in the measured order, where the mark was 75% and chance gives 50%. Those cases rest on seven slabs, and no other ligand or sort of surface was tested. With two or more ligands on the atom, one search alone can miss a far lower form. "], "members": [{"member": "1", "note": "[Hf with 1 H] → [vacancy] + HfHCl₃. It starts from a rebuilt surface, 0.76 eV below the prepared one in r²SCAN+rVV10, in which the Hf atom has already come out onto the surface, 3.2 Å from its site, and has 5 Cl and 1 O as neighbours. Some O and Cl have also changed sites. With 1 H, 1 H lies under the surface, and no way there was calculated. So that state's energy isn't that of binding on top. With 1 H, 2 of the surface's own O have changed site. That state's energy includes this, on which the methods can differ much. With 1 H, the Hf atom has sunk back towards the slab, which undoes part of the rebuilding. Around the vacancy, 1 of the surface's own O has changed site. That state's energy includes this, on which the methods can differ much. Its own record lists a doubt.", "r²SCAN+rVV10": 3.37, "HSE06-D3(BJ)": 3.67, "rev-vdW-DF2": 2.68, "RPBE": 0.01, "ωB97M-V": 3.53}, {"member": "2", "note": "[Hf with 2 H] → [vacancy] + HfH₂Cl₂. It starts from a rebuilt surface, 0.76 eV below the prepared one in r²SCAN+rVV10, in which the Hf atom has already come out onto the surface, 3.2 Å from its site, and has 5 Cl and 1 O as neighbours. Some O and Cl have also changed sites. With 2 H, a form with a ligand on a neighbouring atom may lie lower. With 2 H, 1 H lies under the surface, and no way there was calculated. So that state's energy isn't that of binding on top. With 2 H, 1 of the surface's own O has changed site. That state's energy includes this, on which the methods can differ much. With 2 H, the Hf atom has sunk back towards the slab, which undoes part of the rebuilding. Around the vacancy, 1 of the surface's own O has changed site. That state's energy includes this, on which the methods can differ much. Its own record lists a doubt.", "r²SCAN+rVV10": 4.25, "HSE06-D3(BJ)": 4.48, "rev-vdW-DF2": 3.65, "ωB97M-V": 4.3}, {"member": "3", "note": "[Hf with 3 H] → [vacancy] + HfH₃Cl. It starts from a rebuilt surface, 0.76 eV below the prepared one in r²SCAN+rVV10, in which the Hf atom has already come out onto the surface, 3.2 Å from its site, and has 5 Cl and 1 O as neighbours. Some O and Cl have also changed sites. With 3 H, a form with a ligand on a neighbouring atom may lie lower. With 3 H, 3 H lie under the surface, and no way there was calculated. So that state's energy isn't that of binding on top. With 3 H, 1 of the surface's own O has changed site. That state's energy includes this, on which the methods can differ much. With 3 H, the Hf atom has sunk back towards the slab, which undoes part of the rebuilding. Around the vacancy, 1 of the surface's own O has changed site. That state's energy includes this, on which the methods can differ much. Its own record lists a doubt.", "r²SCAN+rVV10": 5.68, "HSE06-D3(BJ)": 5.84, "rev-vdW-DF2": 5.14, "RPBE": 3.56, "ωB97M-V": 5.66}, {"member": "4", "note": "[Hf with 4 H] → [vacancy] + HfH₄. It starts from a rebuilt surface, 0.76 eV below the prepared one in r²SCAN+rVV10, in which the Hf atom has already come out onto the surface, 3.2 Å from its site, and has 5 Cl and 1 O as neighbours. Some O and Cl have also changed sites. With 4 H, a form with a ligand on a neighbouring atom may lie lower. With 4 H, 1 of the surface's own O has changed site. That state's energy includes this, on which the methods can differ much. With 4 H, the Hf atom has sunk back towards the slab, which undoes part of the rebuilding. Around the vacancy, 1 of the surface's own O has changed site. That state's energy includes this, on which the methods can differ much. Its own record lists a doubt.", "r²SCAN+rVV10": 6.12, "HSE06-D3(BJ)": 6.23, "rev-vdW-DF2": 5.66, "RPBE": 4.4, "ωB97M-V": 6.04}]}, {"quantity": "the energy of the whole removal from this site, in eV", "methods_and_checks": ["A model of a step in thermal atomic layer etching. Materials and reagents are varied systematically, so this pair needn't be a known or workable etch. Each value is the energy of its equation's right side less the left, so a large positive one is a very unfavourable step. What isn't in square brackets is a gas. Each gas is the one written molecule, though some would condense or form dimers, as those of Al and Ga do strongly. Plane-wave PAW DFT, with no zero-point terms. Learned potentials proposed the structures, r²SCAN+rVV10 converged them, and any other method is a single point on those. RPBE has no dispersion term, so can put a state that dispersion binds, as it does a large adsorbed molecule, far too high. This sort missed our check against the temperatures at which chlorosilanes and TiCl₄ begin to etch fluoride powders, which tests only an order. Over 17 cases, the energy of an atom's whole removal from one flat face in r²SCAN+rVV10 put 28 of 38 like pairs (74%) in the measured order, where the mark was 75% and chance gives 50%. Those cases rest on seven slabs, and no other ligand or sort of surface was tested. With two or more ligands on the atom, one search alone can miss a far lower form. "], "members": [{"member": "1", "note": "[surface] + H₂ → [vacancy] + HfHCl₃ + HCl. It starts from a rebuilt surface, 0.76 eV below the prepared one in r²SCAN+rVV10, in which the Hf atom has already come out onto the surface, 3.2 Å from its site, and has 5 Cl and 1 O as neighbours. Some O and Cl have also changed sites. Around the vacancy, 1 of the surface's own O has changed site. That state's energy includes this, on which the methods can differ much. Its own record lists a doubt.", "r²SCAN+rVV10": 4.32, "HSE06-D3(BJ)": 4.44, "rev-vdW-DF2": 3.81, "RPBE": 1.85, "ωB97M-V": 4.4}, {"member": "2", "note": "[surface] + 2 H₂ → [vacancy] + HfH₂Cl₂ + 2 HCl. It starts from a rebuilt surface, 0.76 eV below the prepared one in r²SCAN+rVV10, in which the Hf atom has already come out onto the surface, 3.2 Å from its site, and has 5 Cl and 1 O as neighbours. Some O and Cl have also changed sites. Around the vacancy, 1 of the surface's own O has changed site. That state's energy includes this, on which the methods can differ much. Its own record lists a doubt.", "r²SCAN+rVV10": 6.51, "HSE06-D3(BJ)": 6.5, "rev-vdW-DF2": 5.94, "RPBE": 3.84, "ωB97M-V": 6.43}, {"member": "3", "note": "[surface] + 3 H₂ → [vacancy] + HfH₃Cl + 3 HCl. It starts from a rebuilt surface, 0.76 eV below the prepared one in r²SCAN+rVV10, in which the Hf atom has already come out onto the surface, 3.2 Å from its site, and has 5 Cl and 1 O as neighbours. Some O and Cl have also changed sites. Around the vacancy, 1 of the surface's own O has changed site. That state's energy includes this, on which the methods can differ much. Its own record lists a doubt.", "r²SCAN+rVV10": 8.8, "HSE06-D3(BJ)": 8.64, "rev-vdW-DF2": 8.15, "RPBE": 5.92, "ωB97M-V": 8.57}, {"member": "4", "note": "[surface] + 4 H₂ → [vacancy] + HfH₄ + 4 HCl. It starts from a rebuilt surface, 0.76 eV below the prepared one in r²SCAN+rVV10, in which the Hf atom has already come out onto the surface, 3.2 Å from its site, and has 5 Cl and 1 O as neighbours. Some O and Cl have also changed sites. Around the vacancy, 1 of the surface's own O has changed site. That state's energy includes this, on which the methods can differ much. Its own record lists a doubt.", "r²SCAN+rVV10": 11.14, "HSE06-D3(BJ)": 10.84, "rev-vdW-DF2": 10.42, "RPBE": 8.06, "ωB97M-V": 10.77}], "agreement": {"margin": 0.03, "all methods but RPBE": {"on_each_member's_sign": {"agree": 4, "disagree": 0}, "on_each_pair's_order": {"agree": 6, "disagree": 0}}, "all methods": {"on_each_member's_sign": {"agree": 4, "disagree": 0}, "on_each_pair's_order": {"agree": 6, "disagree": 0}}, "HSE06-D3(BJ) against r²SCAN+rVV10": {"on_each_member's_sign": {"agree": 4, "disagree": 0}, "on_each_pair's_order": {"agree": 6, "disagree": 0}, "mean_difference": -0.0875, "mean_absolute_difference_as_percent_of_the_mean_size": 1.9, "mean_absolute_difference_in_changes_between_members_as_percent_of_their_mean_size": 6.2}, "rev-vdW-DF2 against r²SCAN+rVV10": {"on_each_member's_sign": {"agree": 4, "disagree": 0}, "on_each_pair's_order": {"agree": 6, "disagree": 0}, "mean_difference": -0.613, "mean_absolute_difference_as_percent_of_the_mean_size": 8.0, "mean_absolute_difference_in_changes_between_members_as_percent_of_their_mean_size": 3.1}, "ωB97M-V against r²SCAN+rVV10": {"on_each_member's_sign": {"agree": 4, "disagree": 0}, "on_each_pair's_order": {"agree": 6, "disagree": 0}, "mean_difference": -0.15, "mean_absolute_difference_as_percent_of_the_mean_size": 2.5, "mean_absolute_difference_in_changes_between_members_as_percent_of_their_mean_size": 6.6}, "RPBE against r²SCAN+rVV10": {"on_each_member's_sign": {"agree": 4, "disagree": 0}, "on_each_pair's_order": {"agree": 6, "disagree": 0}, "mean_difference": -2.78, "mean_absolute_difference_as_percent_of_the_mean_size": 36.1, "mean_absolute_difference_in_changes_between_members_as_percent_of_their_mean_size": 9.0}}}]}